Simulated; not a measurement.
{"formula": "BiO(NO3)", "space_group": "Aem2", "property": "piezoelectric response", "method": {"name": "r²SCAN+rVV10, from the Berry phases and stresses of strained cells, the Born charges and the vibrations at Γ, at 0 K, with the response to a field in r²SCAN", "program": "dft", "known_error": "In our tests of r²SCAN on three crystals like wurtzite, d₃₃ was 2 to 20% from the measured one, and a soft crystal's coefficients, or those whose electrons' and atoms' parts largely cancel, can be much further off."}, "notes": ["The coefficients are the independent ones of one domain, in Voigt's notation, with x along a and y in the plane of a and b. e is for a held strain, and d for a free crystal. Both change sign in the inverted crystal.", "The values leave out spin–orbit coupling.", "The remaining notes are on the crystal's structure and ground state.", "Without spin–orbit coupling, a wide gap in r²SCAN+rVV10 of an oxide of Bi is typically within about 10% of the measured edge of absorption.", "With spin–orbit coupling a gap in r²SCAN+rVV10 is usually too narrow, so it needn't be nearer the real one than the gap without."], "caution": "The crystal's structure or ground state is in some doubt; see the notes after the results.", "structure": {"cell": {"a": 9.434, "b": 5.762, "c": 5.763}, "sites": [["Bi", "4c", 0.1285, 0.25, 0], ["N", "4c", 0.3586, 0.25, 0.3599], ["O", "4a", 0, 0, 0.2079], ["O", "4c", 0.4629, 0.25, 0.4771], ["O", "8d", 0.2975, 0.0626, 0.2906]], "relaxed_in": "r²SCAN+rVV10", "starting_structure": "a calculated one, made by putting other elements into a structure from the Materials Project or the Crystallography Open Database and relaxing it with the learned potential PET-OMat"}, "values": {"largest_longitudinal_e_C_per_m2": 1.85, "largest_longitudinal_d_pC_per_N": 24.3, "largest_shear_d_pC_per_N": 39.1, "size_of_hydrostatic_d_pC_per_N": 23.6, "largest_longitudinal_g_mV_m_per_N": 110, "largest_thickness_coupling_k2_percent": 21.4, "largest_shear_thickness_coupling_k2_percent": 8.0, "largest_clamped_film_e31f_C_per_m2": 0.73, "largest_harvesting_figure_GPa": 2.9, "e_C_per_m2": {"e15": 0.34, "e24": 0.6, "e31": 0.51, "e32": 1.23, "e33": 1.85}, "d_pC_per_N": {"d15": 13.7, "d24": 39.1, "d31": -5.4, "d32": 8.7, "d33": 20.4}, "elastic_constants_GPa": {"C11": 44.3, "C12": 33.2, "C13": 22.7, "C22": 108, "C23": 23.3, "C33": 86.9, "C44": 15.3, "C55": 24.8, "C66": 25.6}}, "ground_state": {"method": "r²SCAN+rVV10", "program": "dft", "energy_above_hull_meV_per_atom": 43, "magnetic_order": "none"}, "notes_on_the_results": {"notes": ["The longitudinal e is largest in size along c, at +1.85 C/m². Of that, −0.10 comes from the electrons with the atoms held, and +1.95 from the atoms' shifts.", "A plate's most nearly longitudinal thickness vibration has a coupling k² of up to 21.4%, with the plate's normal along c. Along it, the static permittivity with the cell held is 16.3, and the stiffness against stretching is 87 GPa. A shear thickness vibration's k² is up to 8.0%, with the normal along b. Its motion is along (x, y, z) = (0.00, 0.00, 1.00), with an e of 0.60 C/m² in size and a stiffness at zero field of 15.3 GPa. The static permittivity along that normal is 30.3.", "In a film that its substrate holds in the plane, the transverse coefficient e₃₁,f, which is the charge on its faces for a stretch in the plane, is up to 0.73 C/m² in size, with the film's normal along c. With that normal, e₃₁,f is +0.73 C/m² for a stretch along (x, y, z) = (0.00, 1.00, 0.00), against +0.03 for one across that. Of the +0.73, +0.25 comes from the electrons with the atoms held, and +0.48 from the atoms' shifts, to which the vibration at 223 cm⁻¹ (81% O, by kinetic energy) gives +0.56. The harvesting figure e₃₁,f²/ε is up to 2.9 GPa, with the normal along (x, y, z) = (0.28, 0.00, 0.96), where e₃₁,f is 0.72 C/m² in size and the film's relative permittivity is 19.8.", "In size, the largest longitudinal d is 24.3 pC/N, along (x, y, z) = (0.00, 0.65, 0.76). The largest voltage coefficient g of a plate with electrodes on its faces, which is d over the free crystal's permittivity, both along its normal, is 110 mV m/N, along (x, y, z) = (0.00, 0.41, 0.91). The largest shear coefficient of any cut is 39.1 pC/N in size, with the field along b, and the shear in a plane that contains the field. The hydrostatic coefficient, which is the polarisation that an equal pressure on all sides gives, is 23.6 pC/N in size. For a field along the polar axis, in whichever sense gives the larger result, the least of the three principal strain coefficients is −5.4 pC/N.", "The remaining notes are on the crystal's structure and ground state.", "The crystal lies 43 meV per atom above another structure of this formula, one built by analogy with a form of YNO₄, in space group Pcca."]}, "run_times": {"this_property": ["r²SCAN+rVV10 finite-difference Γ-point phonons with their ground state (12 atoms, 64 k-points): 50 s on 16 vCPUs (Intel Xeon).", "r²SCAN DFPT permittivity and Born charges with their ground state (12 atoms, 64 k-points, further k-points of its own for the field's response): 14 s on 16 vCPUs (AMD EPYC).", "r²SCAN+rVV10 single point with Berry-phase polarisation, 7 runs (12 atoms, 108 k-points): 10 to 14 s each on 4 vCPUs (AMD EPYC), summing to 88 s.", "Together these used 23 vCPU-minutes."]}}